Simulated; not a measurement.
{"formula": "MgRhF5", "space_group": "C2/c", "property": "electronic permittivity and Born charges", "method": {"name": "HSE06 perturbation theory, with the ions held, on the structure from r²SCAN", "program": "dft", "known_error": "In our tests of HSE06 on 19 crystals without moments, the electronic permittivity was typically 2% from the measured one, and at worst 35% too low."}, "notes": ["The indices and the reflectance, at normal incidence, hold well below the gap and above the vibrations, and the polarisability is by Clausius and Mossotti's relation. A single permittivity is a mean over directions, and the single index and the reflectance follow from the mean electronic permittivity. The principal indices are listed lowest first, and the birefringence is their spread.", "Tensors have x along a and y in the plane of a and b, and a Born tensor is that of the atom at its site's listed position, with a row for each direction of the field. An element's sites are numbered in the structure's order.", "The structure's stability wasn't tested in HSE06.", "The remaining notes are on the crystal's structure and ground state.", "In our tests on compounds of Rh, Ir, Pd, Pt or Au with oxygen or a halogen, the gap in r²SCAN was typically 30 to 50% narrower than HSE06's, which may itself be too wide."], "caution": "The crystal's structure or ground state is in some doubt; see the notes after the results.", "values": {"electronic_permittivity": 2.44, "refractive_index": 1.56, "principal_refractive_indices": [1.489, 1.552, 1.639], "birefringence": 0.149, "reflectance_below_the_gap": 0.048, "electronic_polarisability_Å3_per_formula_unit": 6.95, "electronic_permittivity_tensor": [[2.24, 0, -0.1], [0, 2.41, 0], [-0.1, 0, 2.66]], "born_charges_e": [{"site": "Mg", "mean": 2.16, "tensor": [[1.77, 0, 0.33], [0, 2.56, 0], [-0.15, 0, 2.15]]}, {"site": "Rh", "mean": 2.73, "tensor": [[2.34, -0.12, -0.09], [-0.26, 2.75, 0.06], [-0.04, -0.37, 3.11]]}, {"site": "F1", "mean": -1.03, "tensor": [[-0.58, 0, 0.59], [0, -0.46, 0], [0.6, 0, -2.06]]}, {"site": "F2", "mean": -0.94, "tensor": [[-0.63, -0.19, -0.08], [-0.09, -1.35, -0.45], [-0.02, -0.52, -0.85]]}, {"site": "F3", "mean": -0.98, "tensor": [[-1.14, -0.59, -0.34], [-0.51, -1.07, -0.27], [-0.19, -0.17, -0.75]]}]}, "structure": {"cell": {"a": 5.179, "b": 10.076, "c": 7.27, "beta": 108.71}, "sites": [["Mg", "4e", 0, 0.272, 0.25], ["Rh", "4a", 0, 0, 0], ["F", "4e", 0, 0.9174, 0.25], ["F", "8f", 0.1988, 0.1556, 0.1398], ["F", "8f", 0.1746, 0.3868, 0.4612]], "relaxed_in": "r²SCAN", "starting_structure": "a calculated one from the Alexandria database"}, "ground_state": {"method": "r²SCAN", "program": "dft", "energy_above_hull_meV_per_atom": 117, "magnetic_order": "none"}, "notes_on_the_results": {"notes": ["The remaining notes are on the crystal's structure and ground state.", "The crystal's relaxation moved far from the starting structure.", "Another structure of this formula, one built by analogy with a form of MgCoF₅, in space group C2/c too but with its atoms arranged differently, lies 38 meV per atom below the crystal."]}, "run_times": {"this_property": ["HSE06 single point (14 atoms, 24 k-points): 11 s on 16 vCPUs (Intel Xeon).", "HSE06 DFPT permittivity and Born charges with their ground state (14 atoms, 24 k-points, further k-points of its own for the field's response): 79 s on 16 vCPUs (Intel Xeon).", "Together these used 24 vCPU-minutes."]}}